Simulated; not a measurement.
{"formula": "Na2Pu2O7", "space_group": "C2/m", "property": "effective masses", "method": {"name": "r²SCAN without spin–orbit coupling or phonons, as the bare bands' conductivity masses, averaged over each edge's carriers at 300 K", "program": "The DFT code and BoltzTraP2 26.3.1"}, "notes": ["A carrier's mass is the harmonic mean over directions.", "The distance to the next band is the least at one k-point, among the states within 0.1 eV of the edge.", "A density-of-states mass is that of one band with both spins which would hold as many carriers.", "The moments are held in their order, which a real crystal may have lost at 300 K. Another order, even of nearly the same energy, can halve or double a heavy mass.", "Values are capped at 50 mₑ. A heavier mass is only rough, and the interpolation's noise can make it far too light.", "In reality an actinide's 5f bands are much changed by spin–orbit coupling and by correlation, which are left out, so the figures for any edge that is made of them are only a rough guide.", "Coordinates of k are in the reciprocal axes of the conventional cell.", "The remaining notes are on the crystal's structure and ground state.", "A partly filled 5f shell has several states in r²SCAN, and a calculation can end in one that is up to 0.1 eV per atom above the lowest, with another gap and another ranking of the magnetic orders.", "r²SCAN puts the filled 5f levels of plutonium too high and the empty ones too low, so the real gap may be much wider than r²SCAN's, as it was by 1.5 to 2 eV in our tests of three dioxides.", "The ground state's two gaps alone don't show whether spin–orbit coupling has inverted the bands.", "With spin–orbit coupling a gap in r²SCAN is usually too narrow, unless the bands are inverted, so it needn't be nearer the real one than the gap without.", "r²SCAN can choose the wrong magnetic order, or give one to a crystal that really has none."], "caution": "Some of these results are doubtful; see the notes after them.", "values": {"electron_mass_mₑ": 3.2, "electron_masses_by_direction_mₑ": {"along c": 1.6, "along b": 3.0, "normal to the bc plane": "over 50"}, "electron_density_of_states_mass_mₑ": 3.2, "effective_density_of_conduction_states_at_300_K_per_cm3": 1.5e+20, "conduction_bottom_at": "Γ", "distance_to_the_next_conduction_band_of_its_spin_eV": 0.09, "distance_to_the_conduction_bottom_of_the_other_spin_eV": 0.44, "hole_mass_mₑ": 3.8, "hole_masses_by_direction_mₑ": {"along c": 1.9, "along b": 3.9, "normal to the bc plane": "over 50"}, "hole_density_of_states_mass_mₑ": 4.0, "effective_density_of_valence_states_at_300_K_per_cm3": 2e+20, "valence_top_at": "Γ", "distance_to_the_next_valence_band_of_its_spin_eV": 0.09, "distance_to_the_valence_top_of_the_other_spin_eV": 0.94}, "structure": {"cell": {"a": 12.545, "b": 8, "c": 6.672, "beta": 110.92}, "sites": [["Na", "2a", 0, 0, 0], ["Na", "2b", 0, 0.5, 0], ["Na", "4h", 0, 0.2481, 0.5], ["Pu", "4e", 0.25, 0.25, 0], ["Pu", "4i", 0.2575, 0, 0.5448], ["O", "4i", 0.1021, 0, 0.4402], ["O", "4i", 0.2847, 0, 0.9242], ["O", "4i", 0.414, 0, 0.6346], ["O", "8j", 0.0956, 0.2133, 0.8988], ["O", "8j", 0.2409, 0.2861, 0.6926]], "relaxed_in": "r²SCAN", "starting_structure": "a guess, made by putting other elements into another crystal's structure, and relaxing or resizing it with learned potentials"}, "ground_state": {"method": "r²SCAN", "program": "dft", "energy_above_hull_meV_per_atom": 0, "magnetic_order": "ferromagnetic", "kind_of_order_is_decided_in_this_method": false}, "notes_on_the_results": {"notes": ["Electrons, whose edge lies at Γ: 1.65 mₑ along c, 2.99 along b and 320 normal to the bc plane, with a harmonic mean of 3.18. Their density-of-states mass, that of one band with both spins which would hold as many carriers as all their valleys do, is 3.25 mₑ. At the edge's own wavevector, the next band of its spin lies 0.20 eV higher. Among the states within 0.1 eV of the edge, that vertical distance falls to about 0.09 eV. The other spin's edge lies about 0.44 eV higher.", "Holes, whose edge lies at Γ: 1.89 mₑ along c, 3.85 along b and 1600 normal to the bc plane, with a harmonic mean of 3.81. Their density-of-states mass, that of one band with both spins which would hold as many carriers as all their valleys do, is 3.98 mₑ. At the edge's own wavevector, the next band of its spin lies 0.17 eV lower. Among the states within 0.1 eV of the edge, that vertical distance falls to about 0.09 eV. The other spin's edge lies about 0.94 eV lower.", "HSE06 puts the valence top at zone-boundary point k = (1, 0, 0), so the holes' masses may differ from these.", "The gap of these bands, 0.37 eV, is well under HSE06's, 1.86, so their edges may be other states than the real ones, or have other shapes.", "The remaining notes are on the crystal's structure and ground state.", "The ground state's moments on plutonium are the spins alone, without the orbital moments that spin–orbit coupling brings. The real moments on plutonium, and their order, may be quite different, or they may vanish.", "The magnetic order is undecided, since the lowest states are too close to rank with confidence."], "on_the_method": {"known_error": "We have no test on magnets or on bands as narrow as its electrons' and holes', whose masses depend strongly on the functional, and whose real carriers often hop as small polarons."}}, "run_times": {"this_property": ["r²SCAN single point with band energies, 6 runs (22 atoms, 144 k-points, spin-polarised): from 47 s (bands at 2 k-points) to 4.7 min (bands at 320 k-points) on 16 vCPUs, summing to 17 min.", "BoltzTraP2, band interpolation and Boltzmann transport (22 atoms, 12 bands, 360 irreducible k-points): 7 s on 4 vCPUs (AMD EPYC).", "Together these used 4.4 vCPU-hours."]}}